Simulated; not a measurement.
{"series": "Crystals of M(C17H23)2 (C17H23 is CC(C)(C)c1c[c-](C(C)(C)C)c2ccccc12)", "what_changes": "the metal M, or the crystal's form", "about": "These values are gathered from the members' own records, and the series may have further members that aren't given here. A pair of members is compared in the methods that have both. The methods disagree on it if two put it in opposite orders, each by more than any stated margin, and it's otherwise too close to tell if one is within that margin. Signs are counted likewise. A percentage is null where the mean size is within the margin. Agreement between methods doesn't show that they're right.", "quantities": [{"quantity": "the static energy of sublimation, in kJ/mol", "methods_and_checks": ["Plane-wave PAW DFT in VASP 6.6.1, at 520 eV, without spin–orbit coupling. rev-vdW-DF2 relaxed the crystal, with its cell and in its starting symmetry unless a mode at Γ proved clearly unstable, and the free molecule. r²SCAN-D4, r²SCAN+rVV10 and, in all but the dearest crystals, PBE0-D4 are single points on those structures. The compound is taken to stay this crystal and to evaporate whole: melting, other crystal forms, the loss of a ligand and decomposition weren't calculated, so a value doesn't show that it can be sublimed. In a check against measurements, rev-vdW-DF2 met our marks for enthalpies and temperatures, but missed our mark for changes between like compounds. They're mostly halides, carbonyls, cyclopentadienyls and β-diketonates, with no amide or alkoxide. Some vibrations, single points and gases' shapes were redone after its first scores. On 69 measured crystals the enthalpy's mean error was 13% in rev-vdW-DF2, 13% in r²SCAN-D4, 19% in r²SCAN+rVV10 and 11% in PBE0-D4, with biases of +8%, +3%, +17% and +3%. Part of that is the measurements', as two of one compound differ by 13% on average, in the 39 that have several. In rev-vdW-DF2 the change between 92 like pairs was off by 14 kJ/mol (81% of its mean size), with the right sign in 40 of the 53 changes of 10 kJ/mol or more. On 29, the kelvins at which a measured pressure is reached were off by 8%, 12%, 8% and 12%, in that order of methods, and the pressures by a mean 1.0, 1.6, 1.0 and 1.7 powers of ten. For the 16 metal-organics, hypothetical packings included, log10 of the calculated pressure over the measured one averaged +1.2, +1.9, +0.1 and +2.4, and 9 M(acac)3's entropies of sublimation were 12 to 20% too high, which r²SCAN+rVV10's high enthalpies offset. Hypothetical packings were off by 24% in 25 enthalpies and 15% in 6 temperatures, in rev-vdW-DF2. The worst temperature, ZrBr4's, was off by -44%."], "members": [{"member": "Cr(C17H23)2 in P2_1/c, COD 4115014", "rev-vdW-DF2": 155.6, "r²SCAN-D4": 139.7, "r²SCAN+rVV10": 163.3, "PBE0-D4": 136.5}, {"member": "Mn(C17H23)2 in P2_1/c, COD 7030241", "rev-vdW-DF2": 160.6, "r²SCAN-D4": 141.1, "r²SCAN+rVV10": 165.4, "PBE0-D4": 134.5}, {"member": "Fe(C17H23)2 in P2_1/c, COD 7030240", "rev-vdW-DF2": 149.7, "r²SCAN-D4": 131.3, "r²SCAN+rVV10": 156.8, "PBE0-D4": 125.1}, {"member": "Co(C17H23)2 in P2_1/c, COD 7030243", "rev-vdW-DF2": 155.5, "r²SCAN-D4": 138.0, "r²SCAN+rVV10": 163.5, "PBE0-D4": 131.6}], "agreement": {"margin": 2.0, "all methods": {"on_each_member's_sign": {"agree": 4, "disagree": 0}, "on_each_pair's_order": {"agree": 3, "disagree": 0, "too_close_to_tell": 3}}, "r²SCAN-D4 against rev-vdW-DF2": {"on_each_member's_sign": {"agree": 4, "disagree": 0}, "on_each_pair's_order": {"agree": 4, "disagree": 0, "too_close_to_tell": 2}, "mean_difference": -17.8, "mean_absolute_difference_as_percent_of_the_mean_size": 11.5, "mean_absolute_difference_in_changes_between_members_as_percent_of_their_mean_size": 35.7}, "r²SCAN+rVV10 against rev-vdW-DF2": {"on_each_member's_sign": {"agree": 4, "disagree": 0}, "on_each_pair's_order": {"agree": 4, "disagree": 0, "too_close_to_tell": 2}, "mean_difference": 6.9, "mean_absolute_difference_as_percent_of_the_mean_size": 4.4, "mean_absolute_difference_in_changes_between_members_as_percent_of_their_mean_size": 31.1}, "PBE0-D4 against rev-vdW-DF2": {"on_each_member's_sign": {"agree": 4, "disagree": 0}, "on_each_pair's_order": {"agree": 4, "disagree": 0, "too_close_to_tell": 2}, "mean_difference": -23.4, "mean_absolute_difference_as_percent_of_the_mean_size": 15.1, "mean_absolute_difference_in_changes_between_members_as_percent_of_their_mean_size": 66.2}}}]}